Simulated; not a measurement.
{"material": "amorphous In₈₅W₁₀Al₅ oxide", "family": "amorphous oxide semiconductors", "design": {"base": "In", "second": "W", "second_percent": 10, "third": "Al", "third_percent": 5, "fourth": null, "fourth_percent": 0}, "nominal_atomic_percent": {"Al": 1.89, "In": 32.08, "O": 62.26, "W": 3.77}, "method": "One cell of this glass, which learned potentials quenched from the melt and DFT then relaxed. One cell's values scatter about the glass's. Springs kept the hot anions from pairing. So fast a quench leaves more disorder than a real glass has, and the composition may really crystallise or unmix. VASP then calculated the cells in r²SCAN+rVV10 at one k-point, without spin. A cell counts as relaxed if no force is over 0.15 eV/Å. A learned potential proposes how the ions follow a strain or a field, and directions in which it slides are pinned. That can leave one cell's modulus a fifth too high. The moduli are Voigt's averages, an upper bound. Neighbours are counted within 1.32 times the cation's usual distance to its three nearest anions, and their means are over the cations. The mean bond length averages each kind of bond's median. The formation energy is from the elements' crystals and molecules, whose runs had their own cutoff and k-meshes, with no correction. The electrons' responses are plain r²SCAN's. The spectrum is of independent electrons on a finer mesh, with the empty bands raised by HSE06's shift. Tauc's line is fitted where α is 30,000 to 200,000 per cm, and no gap is given where it ends well below the cells' lowest transitions. The index is at 633 nm, from ε∞ in a finite field, with that spectrum's dispersion.", "check_against_measurements": {"summary": "Against measurements on dense films and bulk glasses of oxides and oxynitrides, this method's mean error, and its root-mean-square error in a change, were: density 1% low and 5% (45 cases); Young's modulus 18% low and 21% (29 cases); index 1% high and 3% (34 cases); dielectric constant κ 3% low and 37% (76 cases); Tauc gap 13% low and 23% (31 cases, and 1 with no value). Over amorphous materials of all sorts, they were 1% high and 2% for 50 bond lengths, and 1% high and 13% for 53 coordination numbers. No formation energy or thermal conductivity was compared.", "properties": {"density": {"bar": "met", "least_change_taken_as_resolved": "12%"}, "Young's modulus": {"bar": "missed, with an error in a change of 21% (23% among films), against a bar of 11% and 64% for predicting no change", "least_change_taken_as_resolved": "26%"}, "refractive index": {"bar": "missed, with an error in a change of 4.1% among films, against a bar of 3.5% and 19% for predicting no change", "least_change_taken_as_resolved": "7%"}, "dielectric constant κ": {"bar": "missed, with an error in a change of 37% (45% among films), against a bar of 15% and 90% for predicting no change", "least_change_taken_as_resolved": "57%"}, "mean bond length": {"bar": "missed, with an error in a change of 2.7% among films, against a bar of 2% and 22% for predicting no change", "least_change_taken_as_resolved": "4%"}, "mean coordination number": {"bar": "missed, with an error in a change of 13% (15% among films), against a bar of 10% and 69% for predicting no change", "least_change_taken_as_resolved": "17%"}}}, "atoms_in_the_cell": {"Al": 2, "In": 32, "O": 63, "W": 4}, "density_g_per_cm3": 6.677, "youngs_modulus_gpa": 88.178, "mean_coordination": 5.395, "mean_bond_length_angstrom": 2.096, "formation_energy_ev_per_atom": -1.909, "bulk_modulus_gpa": 90.336, "shear_modulus_gpa": 32.968, "failures": [], "structure_from_the_learned_potential": {"cubic_cell_side_angstrom": 11.115, "positions_angstrom": {"Al": [[10.579, 0.716, 7.372], [6.46, 10.222, 6.144]], "In": [[7.325, 8.373, 0.38], [6.571, 6.537, 3.424], [7.454, 1.062, 0.434], [5.257, 10.195, 2.737], [3.482, 5.958, 8.751], [1.228, 9.896, 5.336], [7.013, 7.818, 8.44], [0.978, 4.482, 0.075], [3.419, 7.46, 3.925], [1.601, 1.077, 9.51], [2.857, 1.989, 1.786], [1.359, 6.806, 6.334], [6.84, 4.745, 9.19], [8.969, 5.349, 6.118], [3.76, 9.285, 7.238], [8.369, 3.383, 3.594], [1.38, 9.109, 9.125], [8.721, 5.328, 0.83], [4.553, 2.268, 9.36], [3.86, 4.313, 5.086], [6.794, 2.467, 6.379], [4.045, 0.903, 5.017], [1.561, 10.067, 1.574], [9.172, 8.411, 5.417], [9.92, 10.006, 10.35], [7.573, 0.383, 8.604], [0.722, 4.243, 3.767], [10.607, 1.796, 1.484], [4.568, 10.436, 10.714], [1.549, 3.697, 7.379], [9.777, 3.068, 9.303], [9.907, 6.427, 8.869]], "O": [[9.949, 4.579, 4.378], [2.929, 5.248, 6.804], [2.552, 7.14, 2.0], [7.996, 6.74, 10.066], [5.523, 6.286, 8.642], [0.095, 5.828, 1.698], [0.03, 2.357, 7.891], [3.339, 10.063, 9.113], [0.902, 10.486, 10.72], [0.019, 8.431, 6.163], [1.542, 8.974, 3.434], [1.157, 0.806, 2.237], [3.288, 1.18, 10.977], [6.766, 4.565, 2.653], [4.947, 2.637, 5.359], [2.412, 7.673, 8.065], [4.533, 3.747, 10.903], [5.408, 10.326, 4.778], [6.164, 0.577, 7.09], [2.973, 6.952, 10.612], [4.09, 3.644, 2.509], [8.708, 7.244, 7.325], [1.934, 4.693, 9.388], [2.846, 8.276, 5.655], [7.504, 4.066, 5.378], [6.488, 10.324, 1.114], [2.84, 2.209, 8.255], [7.511, 1.357, 4.342], [5.303, 8.29, 10.86], [1.294, 3.46, 1.895], [2.852, 10.895, 6.149], [5.807, 8.978, 7.215], [6.962, 4.425, 0.103], [9.154, 3.371, 1.633], [5.847, 3.3, 8.112], [9.269, 10.132, 3.864], [6.109, 2.178, 1.52], [0.867, 10.847, 8.027], [8.173, 10.107, 6.09], [0.266, 2.412, 10.659], [9.587, 0.159, 8.737], [7.782, 9.507, 9.742], [4.759, 5.974, 4.393], [7.943, 7.037, 1.794], [8.026, 2.152, 9.82], [3.846, 0.585, 2.973], [11.06, 5.48, 7.168], [9.983, 1.747, 3.628], [10.865, 0.223, 5.672], [4.965, 5.952, 1.218], [10.175, 4.947, 10.411], [7.848, 6.888, 4.946], [10.721, 8.182, 9.639], [8.935, 1.45, 6.528], [8.669, 4.556, 8.165], [9.323, 0.237, 0.762], [3.528, 9.432, 1.148], [5.887, 0.706, 9.963], [5.13, 8.085, 2.723], [1.981, 3.337, 5.145], [1.489, 6.262, 4.163], [10.207, 7.474, 3.695], [0.048, 8.541, 1.348]], "W": [[0.452, 7.355, 2.641], [4.018, 7.414, 0.837], [5.517, 3.871, 1.346], [9.145, 0.558, 4.751]]}}, "structure_relaxed_by_dft": {"cubic_cell_side_angstrom": 11.081, "positions_angstrom": {"Al": [[10.548, 0.69, 7.334], [6.444, 10.222, 6.146]], "In": [[7.312, 8.371, 0.413], [6.544, 6.547, 3.425], [7.443, 1.134, 0.479], [5.262, 10.206, 2.756], [3.509, 5.9, 8.685], [1.241, 9.852, 5.335], [7.007, 7.799, 8.442], [0.99, 4.446, 0.039], [3.391, 7.473, 3.878], [1.608, 1.031, 9.458], [2.86, 2.001, 1.793], [1.366, 6.759, 6.306], [6.85, 4.732, 9.188], [8.932, 5.35, 6.089], [3.759, 9.237, 7.22], [8.314, 3.362, 3.583], [1.396, 9.034, 9.122], [8.726, 5.312, 0.832], [4.524, 2.28, 9.374], [3.852, 4.303, 4.96], [6.763, 2.508, 6.402], [4.004, 0.939, 5.038], [1.547, 10.037, 1.581], [9.16, 8.397, 5.411], [9.896, 9.973, 10.325], [7.541, 0.401, 8.622], [0.699, 4.177, 3.776], [10.584, 1.79, 1.472], [4.571, 10.414, 10.686], [1.581, 3.645, 7.321], [9.764, 3.03, 9.235], [9.899, 6.387, 8.835]], "O": [[9.896, 4.574, 4.341], [2.93, 5.205, 6.731], [2.509, 7.1, 1.946], [7.991, 6.698, 10.057], [5.535, 6.265, 8.596], [0.006, 5.799, 1.647], [0.058, 2.322, 7.833], [3.332, 10.025, 9.094], [0.898, 10.443, 10.689], [0.032, 8.386, 6.157], [1.542, 8.929, 3.425], [1.161, 0.813, 2.238], [3.279, 1.174, 10.954], [6.727, 4.562, 2.682], [4.948, 2.653, 5.348], [2.415, 7.612, 8.038], [4.46, 3.767, 10.905], [5.374, 10.307, 4.796], [6.156, 0.609, 7.089], [2.993, 6.92, 10.538], [4.045, 3.683, 2.571], [8.697, 7.247, 7.32], [1.948, 4.65, 9.321], [2.847, 8.239, 5.64], [7.463, 4.074, 5.361], [6.494, 10.318, 1.135], [2.854, 2.158, 8.203], [7.479, 1.336, 4.283], [5.308, 8.273, 10.813], [1.276, 3.462, 1.879], [2.847, 10.858, 6.154], [5.813, 8.989, 7.24], [6.916, 4.432, 0.145], [9.057, 3.296, 1.593], [5.802, 3.318, 8.126], [9.257, 10.09, 3.821], [6.028, 2.185, 1.539], [0.849, 10.751, 7.986], [8.158, 10.109, 6.048], [0.285, 2.384, 10.607], [9.559, 0.19, 8.727], [7.775, 9.48, 9.73], [4.742, 6.015, 4.398], [7.911, 7.008, 1.802], [7.99, 2.191, 9.8], [3.825, 0.594, 2.989], [11.027, 5.43, 7.121], [9.972, 1.763, 3.624], [10.826, 0.194, 5.637], [4.952, 5.954, 1.244], [10.153, 4.896, 10.354], [7.812, 6.897, 4.951], [10.687, 8.14, 9.625], [8.908, 1.461, 6.489], [8.642, 4.519, 8.11], [9.291, 0.246, 0.755], [3.5, 9.397, 1.122], [5.881, 0.728, 9.962], [5.11, 8.097, 2.691], [2.006, 3.24, 5.088], [1.481, 6.212, 4.117], [10.176, 7.433, 3.699], [0.027, 8.525, 1.355]], "W": [[0.437, 7.298, 2.619], [4.001, 7.415, 0.819], [5.475, 3.906, 1.371], [9.111, 0.549, 4.724]]}}, "run_times": ["melt and quench on the learned potential PET-MAD-S 1.6 (with VASP's single points, to correct its pressure), 6 runs (97 to 101 atoms): 2,641 to 4,326 s each on 16 vCPUs (AMD EPYC, Intel Xeon).", "r²SCAN+rVV10 relaxation in VASP, 6 runs (97 to 101 atoms): 1,286 to 4,310 s each on 16 vCPUs (AMD EPYC, Intel Xeon).", "r²SCAN response to a field in VASP, 4 runs (97 to 101 atoms): 1,642 to 2,785 s each on 16 vCPUs (AMD EPYC, Intel Xeon).", "r²SCAN+rVV10 force constants in VASP, 4 runs (97 to 101 atoms): 721 to 1,206 s each on 16 vCPUs (AMD EPYC, Intel Xeon).", "r²SCAN+rVV10 elastic constants in VASP, 6 runs (97 to 101 atoms): 1,210 to 2,387 s each on 16 vCPUs (AMD EPYC, Intel Xeon).", "HSE06 levels in VASP, 4 runs (97 to 101 atoms): 212 to 356 s each on 16 vCPUs (AMD EPYC, Intel Xeon).", "r²SCAN optical spectrum in VASP, 4 runs (97 to 101 atoms): 938 to 2,164 s each on 16 vCPUs (AMD EPYC, Intel Xeon)."]}